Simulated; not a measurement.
{"formula": "CoAs2O4", "space_group": "P4_2/m", "property": "lattice thermal conductivity", "of": {"temperature_K": 300}, "method": {"name": "the phonons' Boltzmann equation with three-phonon, four-phonon and isotope scattering but none by spins, and wave-like tunnelling between branches, on forces from r²SCAN+U", "program": "The DFT code, phono3py 4.13 and FourPhonon 1.3, with our own scripts for the force constants", "known_error": "In our test of r²SCAN near 300 K on 44 crystals that are bonded in three dimensions, it lay typically 13% above single crystals' measured values and 50% above polycrystals', and one in ten was off by a factor of 2. None of those was a metal or a magnet, or held hydrogen."}, "notes": ["The crystal is taken as perfectly ordered, and any mixing of its elements on one kind of site, as in a solid solution, would usually lower the conductivity, and greatly if their masses differ widely.", "The conductivity is a mean over directions, for the perfect lattice as it is at 0 K, whether or not that survives to this temperature.", "The force constants were fitted to the forces in 50 randomly displaced supercells, with Born charges found by perturbation theory with PBEsol+U, on the crystal as relaxed in that, with a U of 3.32 eV on Co.", "The forces are those of the antiferromagnetic state that was calculated, at 0 K. Heat that the spins carry is left out, and so is their scattering of phonons. That scattering would lower the lattice's part, above all where the spins are disordered. In our test at 300 K, MnF₂, MnO and MnTe, and NiO and Fe₂O₃ with a U, came out at 0.7 to 1.4 times their measured conductivities, but Cr₂O₃ at 3.4 times.", "The strongest bonds set the cubic forces' share, which says little of a loosely held atom.", "The carriers' medians are weighted by the heat that each mode carries, and that of the free path needn't be the product of the other two. These medians follow whichever modes still carry the heat, so more scattering can raise them.", "Branches are counted from the lowest at each wavevector.", "The phonons' mesh has 225 wavevectors, and a listed mode's share of the heat is that of all its equivalent wavevectors together. The modes nearest Γ also stand for the longer waves that the mesh misses, so their shares, and those of the lowest frequencies, depend on the mesh.", "Tunnelling between branches is in the conductivity, and is left out of the shares of the heat and of the medians.", "An element's sites are numbered in the order in which the structure lists them.", "The heat capacity and the diffusivity too are the vibrations' alone.", "Wavevectors q are in the reciprocal axes of the conventional cell.", "The remaining notes are on the crystal's structure and ground state.", "In our tests on oxides, the gap in r²SCAN with a U missed measured ones by 0.5 eV on average, and was about as often too wide as too narrow.", "r²SCAN+U can choose the wrong magnetic order, or give one to a crystal that really has none.", "With a U, an order of the d orbitals can distort a crystal far more than it really does."], "structure": {"cell": {"a": 8.382, "c": 5.649}, "sites": [["Co", "4i", 0, 0.5, 0.2468], ["As", "4j", 0.1705, 0.1851, 0], ["As", "4j", 0.3266, 0.6897, 0], ["O", "4j", 0.1387, 0.39, 0], ["O", "4j", 0.3615, 0.8932, 0], ["O", "8k", 0.1815, 0.6859, 0.2492]], "relaxed_in": "r²SCAN+U (U = 2.3 eV on Co)", "starting_structure": "a calculated one from the Materials Project"}, "values": {"conductivity_W_per_m_K": 5.4, "conductivity_by_axis_W_per_m_K": {"a": 4.2, "b": 4.2, "c": 7.8}, "isotopically_pure_conductivity_W_per_m_K": 5.4, "conductivity_in_100_nm_grains_W_per_m_K": 3.6, "conductivity_by_axis_within_one_100_nm_grain_W_per_m_K": {"a": 2.8, "b": 2.8, "c": 5.2}, "frequency_below_which_heat_is_carried_in_100_nm_grains_cm-1": {"50%": 63, "90%": 246}, "percent_of_heat_by_the_lowest_three_branches_in_100_nm_grains": 52, "lattice_thermal_diffusivity_mm2_per_s": 2.4, "isochoric_heat_capacity_MJ_per_m3_K": 2.28, "heat_carriers": {"median_free_path_nm": 44, "median_speed_km_per_s": 2.6, "median_lifetime_ps": 15, "percent_of_heat_capacity_that_carries_half_the_heat": 0.89}, "frequency_below_which_heat_is_carried_cm-1": {"50%": 47, "90%": 198}, "percent_of_heat_by_frequency_cm-1": {"0 to 50": 56, "50 to 100": 24, "100 to 150": 6, "150 to 200": 4, "200 to 250": 3, "250 to 300": 2, "over 300": 5}, "percent_of_heat_by_branch": {"1": 32, "2": 19, "3": 16, "4": 5, "5": 3, "6": 1, "7 to 84": 25}, "modes_that_carry_the_most_heat": [{"branch": 1, "at": "q = (1/5, 0, 0)", "equivalent_wavevectors": 4, "frequency_cm-1": 22, "speed_km_per_s": 2.7, "lifetime_ps": 100, "percent_of_heat": 5.4}, {"branch": 3, "at": "q = (0, 0, 1/9)", "equivalent_wavevectors": 2, "frequency_cm-1": 37, "speed_km_per_s": 5.4, "lifetime_ps": 60, "percent_of_heat": 5.0}, {"branch": 3, "at": "q = (1/5, 0, 1/9)", "equivalent_wavevectors": 8, "frequency_cm-1": 48, "speed_km_per_s": 4.4, "lifetime_ps": 21, "percent_of_heat": 4.9}, {"branch": 1, "at": "q = (1/5, 0, 1/9)", "equivalent_wavevectors": 8, "frequency_cm-1": 29, "speed_km_per_s": 2.8, "lifetime_ps": 42, "percent_of_heat": 3.8}, {"branch": 1, "at": "q = (1/5, 1/5, 1/9)", "equivalent_wavevectors": 8, "frequency_cm-1": 23, "speed_km_per_s": 2.3, "lifetime_ps": 64, "percent_of_heat": 3.6}, {"branch": 3, "at": "q = (1/5, 0, 0)", "equivalent_wavevectors": 4, "frequency_cm-1": 33, "speed_km_per_s": 4.0, "lifetime_ps": 27, "percent_of_heat": 3.2}, {"branch": 2, "at": "q = (0, 0, 1/9)", "equivalent_wavevectors": 2, "frequency_cm-1": 17, "speed_km_per_s": 2.7, "lifetime_ps": 120, "percent_of_heat": 2.3}, {"branch": 1, "at": "q = (0, 0, 1/9)", "equivalent_wavevectors": 2, "frequency_cm-1": 17, "speed_km_per_s": 2.7, "lifetime_ps": 120, "percent_of_heat": 2.3}], "heat_capacity_weighted_anharmonic_linewidth_percent_of_frequency": 1.8, "cubic_forces_at_classical_thermal_displacements_percent_of_harmonic": 16, "four_phonon_percent_of_heat_carrying_phonons_scattering": 12, "tunnelling_percent_of_conductivity": 8}, "ground_state": {"method": "r²SCAN+U", "program": "dft", "energy_above_hull_meV_per_atom": 0, "magnetic_order": "antiferromagnetic"}, "notes_on_the_results": {"notes": ["The conductivity would be 13% higher without four-phonon scattering, and unchanged in the relaxation-time approximation.", "Our own correction for the longest sound waves, which phono3py's mesh samples poorly, gives 13% of the conductivity.", "The grains' walls are taken to scatter every phonon. The conductivity in grains includes 0.41 W/(m K) of tunnelling, which was calculated again with the walls' scattering added to the modes' widths. The values by axis within one grain include tunnelling.", "Tunnelling isn't calculated again for the mean values without four-phonon scattering and with one isotope of each element, but is held at 0.41 W/(m K).", "By the fitted force constants, the lowest optical mode at Γ is 53 cm⁻¹, moving the atoms mostly perpendicular to c, with 71% of its kinetic energy on As (36% on As2 and 35% on As1) and 29% on O (20% on O3); and the lowest mode of the waves that double the cell, at M, is 29 cm⁻¹, moving the atoms mostly perpendicular to c, with 44% of its kinetic energy on As (38% on As2), 33% on Co and 23% on O. Under 40 cm⁻¹ the fit can be off by tens of cm⁻¹, and can hide a weak instability. A mode can be low because its atoms are heavy, so these shares needn't show which atom is held most loosely.", "A separate calculation of its harmonic spectrum, by frozen waves, found no imaginary mode at its own wavevectors.", "The remaining notes are on the crystal's structure and ground state.", "The crystal's structure is within 0.1 Å of space group P4_2/mbc.", "The crystal's relaxation began in space group P4_2/mbc with 28 atoms in the primitive cell, and didn't keep that symmetry."]}, "run_times": {"this_property": ["Drawing of randomly displaced supercells: 3 s on 4 vCPUs (AMD EPYC).", "r²SCAN+U single point, 54 runs (spin-polarised): from 34 s (84 atoms, 3 k-points) to 14 min (140 atoms, 3 k-points) on 16 vCPUs (AMD EPYC), summing to 1.7 h.", "PBEsol+U single point, 2 runs (28 atoms, 24 k-points, spin-polarised): 28 s each on 4 vCPUs (AMD EPYC).", "PBEsol+U search for the lowest filling of the orbitals (28 atoms, 8 k-points, spin-polarised, light settings): 1.7 min on 4 vCPUs (AMD EPYC).", "PBEsol+U relaxation, 2 runs (28 atoms, spin-polarised): 28 s (24 k-points, 8 steps) and 39 s (128 k-points, 2 steps) on 16 vCPUs (AMD EPYC).", "PBEsol+U single point with band energies, 2 runs (28 atoms, 128 k-points, spin-polarised): 28 s (bands at 6 k-points) and 41 s (bands at 46 k-points) on 16 vCPUs (AMD EPYC).", "PBEsol+U DFPT permittivity and Born charges with their ground state (28 atoms, 54 k-points, 96-point k-mesh for the field's response in a reduced basis, spin-polarised): 16 min on 16 vCPUs (AMD EPYC).", "phono3py and FourPhonon, phonon Boltzmann transport with three-phonon scattering and randomly sampled four-phonon processes, after a fit of force constants to given forces (28 atoms, 225 three-phonon q-points): 5.3 min on 16 vCPUs (AMD EPYC).", "Together these used 34 vCPU-hours."]}}